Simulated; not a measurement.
{"film": "amorphous In–Ga oxide (In:Ga = 2:1)", "defect": "an oxygen vacancy", "method": "Plane-wave PAW DFT in VASP 6.6.1, with the potentials In_d, Ga_d_GW, Zn, O and H, at 450 eV, in a periodic amorphous cell of about 72 metal atoms, made self-consistent at the one k-point (¼, ¼, ¼). Each run begins with a rough one in PBEsol, which in a charged cell gives a BRMIX warning, as it starts from neutral atoms. Every run is a single point at a structure that r²SCAN relaxed in our DFT code, in a cell that a learned potential had quenched. A defect's structure is a minimum from a search about one site. It needn't be the lowest there, nor its charge the stable one. The cell has one defect for about 100 O, and a uniform background cancels any charge. Its O are matched to the perfect film's by the least movement, which also names any vacant site, and a distance from the defect is from the nearest of that site and its H. r²SCAN and LAK are meta-GGAs, and HSE06 is a screened hybrid. A quadrupole coupling, as NMR sees it, is C_Q = eQV_zz/h, where V_zz is the largest principal value in size of the electric field gradient at the nucleus, with the atoms at rest and no spin. η is that tensor's asymmetry, from 0 to 1, and near 1 the sign of C_Q means little. Q is 2.85783 for ²H, −25.58 for ¹⁷O, 772 for ¹¹⁵In, 107 for ⁷¹Ga and 122 for ⁶⁷Zn, in mb (Pyykkö, Mol. Phys. 116, 1328, 2018), the last good to 8%. The cores are frozen, so their polarisation is left out. The atoms described are any H, any hydroxyl's O, the nearest metal to any H on metal and, where electrons are trapped, the nearby metal or pair of metals whose spheres gain most s electrons in r²SCAN. Beside an H, those must also match the metals that hold the electrons in our DFT code. If that leaves no O or no metal, the most changed one is added, which is that within 4 Å whose 1s level the defect moves most, up or down. In, Ga and Zn count as bonded to O within 2.65, 2.35 and 2.5 Å, and to H within 2.45, 2.2 and 2.25, and H to O within 1.3.", "film's_making": "The film is modelled by 8 cubic, periodic and stoichiometric cells of 180 atoms, with no surface and no hydrogen of their own. A learned potential cooled each from a melt, at 10 K/ps from 1,900 to 700 K, at no pressure. r²SCAN relaxed the cells to zero pressure, though a cube keeps a shear stress of about 1 GPa, and aged them: it put a vacancy (neutral, and +2) or a proton at each O, or a hydride beside each metal atom, relaxed, undid that and relaxed again, and kept any form that was over 0.04 eV lower with no O–O or metal–metal bond. A wider search can still find lower ones. A sputtered or ALD film isn't made so, and its structure may differ.", "known_errors": "Against PySCF's r²SCAN with all electrons in 11 small molecules, the gradients at In, Ga and Zn were on average 10 to 12% too small with the usual potentials, and 2 to 4% with semicore ones, which free the next s and p shells. With either they were about 4% too small at O, and 3% too large at H. In four cells of amorphous InGaZnO₄, semicore potentials raised In's by 10%, Ga's by 9% and Zn's by 4%. No value here is corrected for that. In five defects' cells with the usual potentials, a cutoff of 600 eV or four k-points moved an element's in r²SCAN by under 1% on average. No larger cell was tried, and no second code has repeated a film.", "lab_check": "Against seven measured couplings of Zn, Ga and O in crystalline oxides and hydroxides, r²SCAN's median miss was 20%, which misses our bar of 15%, LAK's 20% and HSE06's 18%. r²SCAN's were 20 to 26% too small at three Ga, 43% at the one Zn, and up to 17% too large at three O. With semicore potentials, which we tried afterwards, its median miss was 18%. We found none at In or H, or in a film.", "series": "Quadrupole couplings: oxygen vacancies in amorphous In–Ga oxide (In:Ga = 2:1)", "cell": {"name": "cell 6, site 115", "atoms_with_no_defect": "In48 Ga24 O108", "side_Å": 13.28, "film's_density_g/cm³": 6.44}, "charge": "+2", "metals_about_the_vacant_site_in_the_perfect_film": "In3Ga", "atoms_within_4_Å_of_the_defect_or_described_below,_by_their_numbers_in_this_cell,_xyz_in_Å": "the vacant site: 0.00 0.00 0.00; O 75: -1.12 0.68 -1.26; In 40: -1.19 1.90 0.37; Ga 58: -1.33 -1.98 0.41; O 145: 0.35 -2.46 -0.34; In 46: 0.56 0.46 -2.41; O 105: 0.41 2.31 1.52; O 72: 1.88 1.61 -1.32; O 99: -0.36 -1.97 1.96; O 85: -2.77 -0.75 0.39; In 30: 2.45 1.63 1.18; Ga 70: 1.10 -3.08 1.29; O 140: 3.53 0.19 0.32; O 89: 1.02 -1.40 -3.13; In 25: -3.01 0.19 -2.07; O 137: -1.10 0.82 3.62; O 95: -2.78 2.11 1.72; O 97: 2.59 -2.17 1.95; In 34: -0.78 -1.14 3.75", "about_this_form": ["A wider search in r²SCAN has since found a lower form at this site and charge."], "nuclei": [{"nucleus": "¹⁷O of atom 75", "is": "the most changed O within 4 Å", "neighbours_(and_how_many_O_each_metal_has)": "In at 2.03 Å (4 O), In at 2.04 Å (4 O), In at 2.12 Å (6 O)", "from_the_defect_Å": 1.82, "in_the_perfect_film": "In at 2.07 Å (5 O), In at 2.08 Å (5 O), In at 2.11 Å (6 O)", "moved_from_there_Å": 1.0, "in_the_perfect_film_in_r²SCAN": {"C_Q_MHz": 2.81, "η": 0.49}, "C_Q_MHz": {"r²SCAN": 5.32, "LAK": 4.86, "HSE06": 5.63}, "η": {"r²SCAN": 0.29, "LAK": 0.3, "HSE06": 0.29}}, {"nucleus": "¹¹⁵In of atom 40", "is": "the most changed metal within 4 Å", "neighbours": "O at 2.02, 2.03, 2.10 and 2.10 Å; nearest metal Ga at 3.14 Å", "from_the_defect_Å": 2.27, "in_the_perfect_film": "O at 2.10, 2.11, 2.13, 2.20, 2.26 and 2.46 Å; nearest metal Ga at 2.93 Å", "moved_from_there_Å": 0.3, "in_the_perfect_film_in_r²SCAN": {"C_Q_MHz": 245, "η": 0.74}, "C_Q_MHz": {"r²SCAN": 325, "LAK": 321, "HSE06": 342}, "η": {"r²SCAN": 0.46, "LAK": 0.45, "HSE06": 0.46}}], "other_atoms_within_4_Å": {"columns": "the atom (and its neighbours), its distance from the defect in Å, C_Q in MHz in the perfect film in r²SCAN, the same here in r²SCAN, LAK and HSE06, and η here in r²SCAN", "rows": ["Ga 58 (4 O, was 5 O) 2.42 -10.5 20.1 20.1 20.8 0.76", "O 145 (InGa2) 2.51 5.40 5.15 4.80 5.37 0.88", "In 46 (4 O, was 5 O) 2.52 -177 -186 -183 -197 0.78", "O 105 (In3Ga) 2.79 2.12 -3.18 -2.93 -3.35 0.89", "O 72 (In4) 2.80 1.98 -3.58 -3.32 -3.78 0.73", "O 99 (InGa2) 2.80 4.51 4.52 4.11 4.77 0.22", "O 85 (In2Ga2) 2.89 -4.42 -5.81 -5.63 -5.93 0.56", "In 30 (6 O) 3.17 287 321 318 338 0.71", "Ga 70 (5 O) 3.52 17.2 14.6 14.9 15.0 0.56", "O 140 (In3) 3.55 4.31 5.48 4.92 5.81 0.60", "O 89 (In3Ga) 3.58 -2.75 2.68 2.52 2.79 0.84", "In 25 (6 O, was 5 O) 3.66 -175 172 171 180 0.46", "O 137 (In2Ga) 3.87 4.63 4.94 4.54 5.21 0.47", "O 95 (In2Ga2) 3.89 2.99 3.06 2.91 3.16 0.63", "O 97 (InGa2) 3.90 5.91 6.11 5.67 6.35 0.57", "In 34 (4 O) 3.99 204 -208 -205 -218 0.83"]}, "run_times": ["r²SCAN ground state, with core levels and field gradients, in VASP, 2 runs (179 to 180 atoms): 545 to 598 s each on 16 vCPUs (AMD EPYC, Intel Xeon).", "LAK ground state, with core levels and field gradients, in VASP (179 atoms): 768 s on 16 vCPUs (AMD EPYC).", "HSE06 ground state, with core levels and field gradients, in VASP (179 atoms): 2,791 s on 16 vCPUs (AMD EPYC)."]}